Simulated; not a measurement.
{"formula": "Sr6Sn2Si", "space_group": "P-62m", "property": "optical response and colour of a metal", "method": {"name": "r²SCAN", "program": "dft", "known_error": "In our tests on 21 metals, its reflectance near 633 nm missed the measured one by 4 percentage points in the median, but by 19 to 28 in copper, TiN and AuAl₂, and in an earlier test by 38 in VN."}, "notes": ["The spectrum is that of independent particles, without local fields or spin–orbit coupling. The free electrons' damping isn't calculated, but taken as 0.1 eV. The transitions between bands are smeared by 0.1 eV, and their lifetimes, which would smooth peaks and dips, are left out.", "A reflectance is a flat surface's at normal incidence, and the colour is that of its mirror reflection in daylight. They and ε are means over polarisations. The film is free-standing and has that mean ε, and the sunlight is AM1.5G. The sphere is far smaller than the wavelength, and a value for a range is a mean over photon energy. The dip is the lowest clear local minimum from 390 to 750 nm, and its place is only rough."], "caution": "Some of these results are doubtful; see the notes after them.", "structure": {"cell": {"a": 8.736, "c": 5.01}, "sites": [["Sr", "3f", 0.2487, 0, 0], ["Sr", "3g", 0.5869, 0, 0.5], ["Sn", "2c", "1/3", "2/3", 0], ["Si", "1b", 0, 0, 0.5]], "relaxed_in": "r²SCAN", "starting_structure": "a calculated one from the Alexandria database"}, "values": {"unscreened_plasma_energy_of_free_electrons_eV": null, "polarisation_of_plasmon_and_onset": "none, as they are those of the mean ε", "lowest_plasmon_eV": null, "interband_onset_eV": null, "reflectance_percent": {"450 nm": 37, "550 nm": 53, "633 nm": 51, "650 nm": 52}, "permittivity_at_633_nm": {"ε1": 3.8, "ε2": 20}, "dip_in_reflectance": {"wavelength_nm": 410, "reflectance_percent": 36}, "interband_ε2": {"0.5 eV": 4.6, "0.75 eV": 2.7, "1 eV": 3.6, "1.25 eV": 7.8, "1.5 eV": 12, "2 eV": 19, "3 eV": 8.7, "5 eV": 4.8}, "colour_CIELAB": {"L*": 77, "a*": -5, "b*": 12, "C*": 13}, "sunlight_absorbed_by_an_opaque_piece_percent": 55, "daylight_through_a_10_nm_film_percent": 27, "width_of_hyperbolic_range_eV": 0.0, "absorption_of_a_small_sphere_in_water_um2_per_um3": {"400 to 700 nm": 19, "700 to 1350 nm": 2.2}, "mean_interband_ε2_from_800_to_2500_nm": 5.8}, "ground_state": {"method": "r²SCAN", "program": "dft", "energy_above_hull_meV_per_atom": 38, "magnetic_order": "none"}, "notes_on_the_results": {"notes": ["In this method it is a semimetal, whose few free carriers depend on how the Fermi level is smeared. Their plasma energy comes out about 0.5 eV (0.2 across c and 0.9 along c), which is too rough to count as a value, and the plasmon gets none either.", "Up to 8 eV, the mean ε₂ of the transitions between bands has local peaks of 26 at 1.8 eV, 12 at 3.3 eV and 2.3 at 7.4 eV. It is already over 1 at 0.3 eV, the lowest energy that is looked at, so no onset is given.", "At 633 nm, by axis, ε is 0.37 + 23i across c and 11 + 13i along c. Depending on the polarisation, it reflects 56% across c and 41% along c, a contrast of 15 points.", "Between 0.5 and 5 eV, a small sphere of it in water absorbs with its most prominent peak at 4.12 eV, where its cross-section for each volume is 100 μm² per μm³ and ε is −2.5 + 3.4i for the polarisation that absorbs most. The sphere's plasmon needs ε₁ near −3.5 and a small ε₂.", "From 2.01 eV to 2.58 eV, ε₁ is negative for one polarisation and positive for another, and that is the widest of several such stretches. But to count as hyperbolic it has to be larger in size than ε₂ in both, and no such range is 0.05 eV wide. Within that stretch it comes nearest at 2.28 eV, where ε is −4.2 + 15i across c and 4.8 + 18i along c.", "The remaining notes are on the crystal's structure and ground state.", "The ground state's bands, in r²SCAN, touch or overlap only slightly, and that functional can close a real gap."]}, "run_times": {"this_property": ["r²SCAN single point with independent-particle optics (9 atoms, 225 k-points, 164 bands, k·p interpolation between the k-points): 1.9 min on 4 vCPUs (AMD EPYC)."]}}